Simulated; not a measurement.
{"material": "amorphous B₀.₇Ga₀.₃O₁.₂₉N₀.₁₄ on GaAs", "family": "amorphous insulators on silicon, germanium and other cubic channels", "design": {"channel": "GaAs", "host": "B", "guest": "Ga", "share": 0.3, "nitrogen": 0.1}, "what": "one periodic stack of amorphous B₀.₇Ga₀.₃O₁.₂₉N₀.₁₄ and GaAs(001), with two interfaces", "formula": "Ga69As40B48N11O99", "method": "A stack is periodic, with two abrupt interfaces on GaAs(001), and has no native oxide, interlayer, hydrogen or fixed charge. Both of the channel's faces end in Ga. The insulator has just enough extra anions to take the electrons of the faces' cut bonds. The insulator was melted and quenched between the faces by the learned potential PET-MAD, with every mass set to 25 u, under restraints that keep the channel whole, its back bonds free of anions, the anions apart and the film unpolarised. Then r²SCAN relaxed it for up to about eight steps at one k-point, with the channel's inner planes held, and lined up the two sides by the potentials at their atoms. The insulator's edges are medians over 6 cells of the glass alone, which PET-MAD quenched and r²SCAN relaxed. They are from PBE0 with 1/ε∞ of exact exchange, in one snapshot of PET-MAD's zero-point and 300 K vibrations. The channel's edges are HSE06's at r²SCAN's lattice, with the valence edge raised as spin–orbit coupling raises r²SCAN's. The code is our DFT code, but for the channel's lattice and spin–orbit shift and the glass's ε∞, which are VASP's.", "check_against_measurements": {"summary": "This method failed its check, against internal photoemission from one group on 12 channels and photoemission from seven groups on silicon. Between channels, a change in the insulator's conduction edge over the channel's valence edge was 0.68 eV off (root mean square), where 0.5 was allowed and predicting no change gives 0.70. A change of insulator was 0.69 eV off for electrons, against 0.64, and 0.87 for holes, against 0.92. Without silica, both were about twice as far off as predicting no change. Against internal photoemission, the conduction edges of insulators other than silica lay 0.5 eV too low on silicon, on average, and 0.5 eV too high on germanium. Barriers for holes were 0.7 eV too high on average, and Al₂O₃'s and HfO₂'s on silicon 0.9 to 2.3 eV too high. Nine of the alloy channels weren't compared, SiGe among them. The channel's gap, which the barrier for electrons subtracts, is unchecked, as are the density, the permittivity and the bonds.", "properties": {}}, "caveats": ["The potential feels no long-range field, and it sets where the ions near the interface end up, and so the interface's dipole. Melting eight pairs again in r²SCAN moved their mean barriers by up to 0.7 eV, and the standard errors leave that out.", "A stack has a gap if r²SCAN gives it over 0.3 eV at its one k-point. The others are averaged in, and the mean is unsound if they are the majority.", "By our own rule, a cell is partly crystallised if its cations' strongest Bragg peak is over half a perfect crystal's. Glassy ones have 0.15 to 0.4 of it, and some lie between.", "The hybrid's gaps of these glasses can miss those of real films by about 2 eV either way. Silica's is 9.9 eV against a measured 8.9 (Afanas'ev and Stesmans, 2000)."], "this_stack": {"electron_barrier_ev": 2.179, "hole_barrier_ev": 3.748, "r2scan_gap_at_one_k_point_ev": 1.692}, "mean_of_all_stacks": {"electron_barrier_ev": 2.097, "hole_barrier_ev": 3.828, "percent_with_a_gap": 80.0}, "partly_crystallised": false, "strongest_bragg_peak_of_the_cations": 0.177, "mean_atom_of_the_channel_faces": {"bonds_to_insulator_anions": 1.812, "bonds_to_insulator_cations": 0.125, "bonds_along_the_face": 0.0, "share_with_under_four_bonds": 0.188}, "largest_force_left_ev_angstrom": 1.385, "quench_ps": 13.8, "structure_from_learned_potential": {"lattice_angstrom": [[11.336, 0.0, 0.0], [0.0, 11.336, 0.0], [0.0, 0.0, 34.967]], "sites_fractional": [["Ga", 0.9808, 0.9805, 0.3981], ["Ga", 0.2718, 0.2463, 0.4089], ["Ga", 0.0025, 0.5066, 0.3954], ["Ga", 0.2554, 0.7788, 0.4064], ["Ga", 0.5465, 0.0321, 0.4048], ["Ga", 0.7217, 0.2613, 0.413], ["Ga", 0.5101, 0.5458, 0.4139], ["Ga", 0.7349, 0.7545, 0.4046], ["As", 0.1337, 0.3636, 0.366], ["As", 0.3842, 0.1233, 0.3663], ["As", 0.1191, 0.8684, 0.3614], ["As", 0.3772, 0.6386, 0.3665], ["As", 0.6154, 0.3904, 0.369], ["As", 0.8704, 0.1405, 0.3687], ["As", 0.6304, 0.8848, 0.3615], ["As", 0.858, 0.6225, 0.3634], ["Ga", 0.0004, 0.2477, 0.3247], ["Ga", 0.2499, 0.9998, 0.3246], ["Ga", 0.9929, 0.7442, 0.323], ["Ga", 0.2561, 0.5037, 0.3258], ["Ga", 0.504, 0.2563, 0.3256], ["Ga", 0.7576, 0.0097, 0.3241], ["Ga", 0.5017, 0.7534, 0.324], ["Ga", 0.7429, 0.4926, 0.3237], ["As", 0.125, 0.125, 0.2837], ["As", 0.375, 0.375, 0.2837], ["As", 0.125, 0.625, 0.2837], ["As", 0.375, 0.875, 0.2837], ["As", 0.625, 0.125, 0.2837], ["As", 0.875, 0.375, 0.2837], ["As", 0.625, 0.625, 0.2837], ["As", 0.875, 0.875, 0.2837], ["Ga", 0.0, 0.0, 0.2432], ["Ga", 0.25, 0.25, 0.2432], ["Ga", 0.0, 0.5, 0.2432], ["Ga", 0.25, 0.75, 0.2432], ["Ga", 0.5, 0.0, 0.2432], ["Ga", 0.75, 0.25, 0.2432], ["Ga", 0.5, 0.5, 0.2432], ["Ga", 0.75, 0.75, 0.2432], ["As", 0.125, 0.375, 0.2026], ["As", 0.375, 0.125, 0.2026], ["As", 0.125, 0.875, 0.2026], ["As", 0.375, 0.625, 0.2026], ["As", 0.625, 0.375, 0.2026], ["As", 0.875, 0.125, 0.2026], ["As", 0.625, 0.875, 0.2026], ["As", 0.875, 0.625, 0.2026], ["Ga", 0.0, 0.25, 0.1621], ["Ga", 0.25, 0.0, 0.1621], ["Ga", 0.0, 0.75, 0.1621], ["Ga", 0.25, 0.5, 0.1621], ["Ga", 0.5, 0.25, 0.1621], ["Ga", 0.75, 0.0, 0.1621], ["Ga", 0.5, 0.75, 0.1621], ["Ga", 0.75, 0.5, 0.1621], ["As", 0.125, 0.125, 0.1216], ["As", 0.375, 0.375, 0.1216], ["As", 0.125, 0.625, 0.1216], ["As", 0.375, 0.875, 0.1216], ["As", 0.625, 0.125, 0.1216], ["As", 0.875, 0.375, 0.1216], ["As", 0.625, 0.625, 0.1216], ["As", 0.875, 0.875, 0.1216], ["Ga", 0.0007, 0.0003, 0.0807], ["Ga", 0.2469, 0.2522, 0.0787], ["Ga", 0.0051, 0.5, 0.0806], ["Ga", 0.2445, 0.7531, 0.0811], ["Ga", 0.5042, 0.0025, 0.0795], ["Ga", 0.7411, 0.255, 0.0816], ["Ga", 0.5041, 0.4953, 0.0824], ["Ga", 0.752, 0.7508, 0.0815], ["As", 0.1318, 0.3881, 0.0361], ["As", 0.3746, 0.1257, 0.0379], ["As", 0.1286, 0.8814, 0.0364], ["As", 0.3767, 0.6216, 0.0458], ["As", 0.6221, 0.3788, 0.038], ["As", 0.8802, 0.1416, 0.0448], ["As", 0.6482, 0.8877, 0.039], ["As", 0.8737, 0.6214, 0.0418], ["Ga", 0.9785, 0.283, 0.0005], ["Ga", 0.2838, 0.9816, 0.9942], ["Ga", 0.992, 0.7499, 0.0034], ["Ga", 0.2791, 0.5019, 0.9962], ["Ga", 0.4748, 0.2753, 0.9981], ["Ga", 0.7634, 0.0449, 0.9977], ["Ga", 0.5009, 0.761, 0.0136], ["Ga", 0.769, 0.4857, 0.9978], ["O", 0.5173, 0.5539, 0.7881], ["O", 0.6459, 0.2632, 0.5212], ["B", 0.5952, 0.5029, 0.685], ["O", 0.3158, 0.0093, 0.484], ["B", 0.9995, 0.444, 0.7336], ["O", 0.7024, 0.577, 0.9622], ["Ga", 0.0741, 0.0364, 0.8565], ["O", 0.5046, 0.6373, 0.6124], ["O", 0.2138, 0.0199, 0.8853], ["O", 0.4531, 0.4007, 0.8838], ["O", 0.7903, 0.4447, 0.521], ["O", 0.6388, 0.1369, 0.4299], ["O", 0.1658, 0.777, 0.9022], ["B", 0.8986, 0.8966, 0.4529], ["O", 0.6671, 0.4627, 0.6542], ["Ga", 0.2646, 0.7167, 0.4987], ["O", 0.1308, 0.979, 0.5617], ["O", 0.2673, 0.0327, 0.7035], ["B", 0.7627, 0.5384, 0.6453], ["O", 0.1282, 0.0019, 0.6559], ["O", 0.629, 0.9414, 0.7048], ["O", 0.8931, 0.8724, 0.6011], ["B", 0.8262, 0.7117, 0.6819], ["O", 0.0686, 0.5865, 0.433], ["B", 0.326, 0.0509, 0.7372], ["O", 0.2738, 0.5848, 0.5261], ["Ga", 0.9026, 0.7133, 0.8046], ["B", 0.8708, 0.5279, 0.7801], ["O", 0.8274, 0.2569, 0.6825], ["N", 0.6117, 0.7092, 0.4382], ["O", 0.7868, 0.0556, 0.6035], ["B", 0.1972, 0.8903, 0.5456], ["O", 0.1294, 0.001, 0.8081], ["B", 0.4723, 0.1766, 0.7051], ["O", 0.1336, 0.3898, 0.4975], ["B", 0.8414, 0.0914, 0.7538], ["B", 0.3234, 0.5504, 0.5586], ["O", 0.8263, 0.8672, 0.4835], ["B", 0.2031, 0.2704, 0.6067], ["O", 0.974, 0.9061, 0.8722], ["B", 0.1214, 0.1105, 0.6409], ["O", 0.7277, 0.0874, 0.7419], ["B", 0.2137, 0.3746, 0.4697], ["O", 0.2756, 0.4963, 0.8927], ["O", 0.6287, 0.1043, 0.9777], ["O", 0.2389, 0.4679, 0.4455], ["B", 0.3607, 0.9625, 0.4521], ["B", 0.6697, 0.8304, 0.7148], ["Ga", 0.0615, 0.629, 0.6517], ["O", 0.045, 0.1704, 0.9697], ["O", 0.5167, 0.6746, 0.9664], ["Ga", 0.0258, 0.8442, 0.92], ["O", 0.8866, 0.0162, 0.7799], ["O", 0.2223, 0.3157, 0.6966], ["O", 0.6392, 0.4958, 0.7196], ["Ga", 0.5526, 0.8173, 0.4743], ["Ga", 0.18, 0.6129, 0.908], ["N", 0.0046, 0.3652, 0.8702], ["B", 0.1534, 0.9974, 0.6951], ["O", 0.153, 0.3522, 0.5828], ["O", 0.7547, 0.6548, 0.6558], ["B", 0.3809, 0.4899, 0.8723], ["O", 0.8972, 0.4387, 0.7537], ["N", 0.1614, 0.1488, 0.604], ["O", 0.0564, 0.5234, 0.5669], ["O", 0.4213, 0.2597, 0.6817], ["O", 0.8402, 0.546, 0.4674], ["O", 0.7905, 0.0679, 0.4987], ["O", 0.6415, 0.5164, 0.579], ["O", 0.3667, 0.3825, 0.9726], ["N", 0.7269, 0.2646, 0.5963], ["O", 0.4056, 0.5718, 0.8455], ["B", 0.806, 0.4402, 0.4806], ["Ga", 0.8089, 0.2228, 0.505], ["O", 0.2694, 0.2091, 0.9091], ["N", 0.1654, 0.7129, 0.6866], ["O", 0.821, 0.8013, 0.8387], ["B", 0.588, 0.1416, 0.9433], ["O", 0.3749, 0.7179, 0.658], ["O", 0.1075, 0.4896, 0.6343], ["O", 0.3013, 0.9896, 0.7697], ["Ga", 0.7891, 0.3311, 0.6391], ["N", 0.5678, 0.5015, 0.4603], ["O", 0.0323, 0.5806, 0.8907], ["O", 0.872, 0.3798, 0.9803], ["B", 0.5301, 0.5566, 0.5832], ["O", 0.9851, 0.9773, 0.4513], ["N", 0.2517, 0.6823, 0.4483], ["O", 0.3759, 0.8437, 0.9878], ["B", 0.1845, 0.5772, 0.4431], ["O", 0.2977, 0.8808, 0.8266], ["B", 0.6466, 0.9937, 0.8868], ["O", 0.8005, 0.3284, 0.462], ["O", 0.0622, 0.9776, 0.947], ["Ga", 0.2804, 0.8675, 0.8773], ["B", 0.4949, 0.6102, 0.8209], ["O", 0.2615, 0.5352, 0.5918], ["N", 0.0178, 0.7751, 0.7724], ["O", 0.6514, 0.6614, 0.5042], ["O", 0.4884, 0.5555, 0.6762], ["O", 0.8679, 0.0581, 0.9542], ["O", 0.1926, 0.1666, 0.5364], ["B", 0.9206, 0.767, 0.5856], ["O", 0.3061, 0.0306, 0.9453], ["Ga", 0.3696, 0.7316, 0.9492], ["O", 0.0782, 0.5284, 0.7304], ["O", 0.2874, 0.3019, 0.6324], ["N", 0.8965, 0.6827, 0.5551], ["Ga", 0.6889, 0.3785, 0.5586], ["B", 0.1641, 0.0921, 0.5673], ["O", 0.0122, 0.3367, 0.7095], ["O", 0.4436, 0.5248, 0.5589], ["Ga", 0.3777, 0.3203, 0.9209], ["B", 0.6214, 0.9073, 0.5485], ["B", 0.9944, 0.6189, 0.5719], ["Ga", 0.0586, 0.6921, 0.7296], ["B", 0.2624, 0.0934, 0.9157], ["B", 0.1473, 0.4848, 0.5958], ["O", 0.6402, 0.6971, 0.9112], ["O", 0.9157, 0.1798, 0.7399], ["N", 0.2736, 0.2644, 0.4606], ["B", 0.9056, 0.2525, 0.7101], ["O", 0.5506, 0.9326, 0.8792], ["B", 0.6244, 0.6474, 0.9453], ["B", 0.4137, 0.8556, 0.5424], ["Ga", 0.0801, 0.2988, 0.5352], ["O", 0.4862, 0.9505, 0.4486], ["O", 0.7846, 0.6132, 0.7731], ["O", 0.8316, 0.2652, 0.8975], ["N", 0.7691, 0.9741, 0.8786], ["O", 0.4549, 0.1697, 0.5282], ["B", 0.3117, 0.2907, 0.6704], ["O", 0.9415, 0.6745, 0.6866], ["O", 0.7192, 0.8852, 0.5691], ["B", 0.46, 0.631, 0.6476], ["B", 0.9395, 0.2681, 0.88], ["O", 0.0162, 0.7018, 0.6038], ["B", 0.9951, 0.0702, 0.9574], ["O", 0.9403, 0.5543, 0.8101], ["O", 0.1545, 0.8129, 0.5208], ["Ga", 0.3192, 0.1608, 0.4996], ["O", 0.9788, 0.1472, 0.8752], ["O", 0.9344, 0.2422, 0.5354], ["O", 0.5548, 0.7103, 0.8301], ["B", 0.8486, 0.8921, 0.8612], ["Ga", 0.8221, 0.1086, 0.903], ["O", 0.8674, 0.8486, 0.4178], ["B", 0.7588, 0.9578, 0.4972], ["O", 0.7847, 0.8022, 0.7029], ["Ga", 0.6263, 0.6117, 0.7558], ["Ga", 0.0194, 0.9361, 0.7677], ["Ga", 0.5493, 0.7719, 0.8766], ["O", 0.6013, 0.7563, 0.7341], ["B", 0.0129, 0.4751, 0.878], ["B", 0.5684, 0.1775, 0.5363], ["O", 0.075, 0.2014, 0.6645], ["B", 0.2736, 0.715, 0.674], ["O", 0.3121, 0.8834, 0.56], ["O", 0.5142, 0.8815, 0.5617], ["O", 0.6412, 0.9211, 0.5085], ["O", 0.2974, 0.9278, 0.4217], ["Ga", 0.8028, 0.6214, 0.5161], ["B", 0.7123, 0.1423, 0.5883], ["B", 0.6152, 0.6117, 0.4685], ["O", 0.9614, 0.7447, 0.9539], ["O", 0.8566, 0.4803, 0.6315], ["O", 0.0713, 0.9702, 0.7203], ["O", 0.3934, 0.7749, 0.8998], ["O", 0.5834, 0.1426, 0.6969], ["B", 0.6487, 0.0549, 0.7148], ["O", 0.634, 0.1025, 0.9089], ["O", 0.6231, 0.1031, 0.5635], ["B", 0.1099, 0.2879, 0.6885], ["O", 0.4169, 0.1289, 0.7369], ["B", 0.2469, 0.9563, 0.8022], ["B", 0.7978, 0.942, 0.5915], ["O", 0.2469, 0.6229, 0.9588], ["O", 0.5037, 0.2285, 0.9461], ["O", 0.4195, 0.7966, 0.5075]]}, "structure_after_r2scan": {"lattice_angstrom": [[11.336, 0.0, 0.0], [0.0, 11.336, 0.0], [0.0, 0.0, 34.967]], "sites_fractional": [["Ga", 0.9937, 0.9726, 0.3967], ["Ga", 0.2566, 0.2564, 0.408], ["Ga", 0.9757, 0.5174, 0.408], ["Ga", 0.2598, 0.7711, 0.4091], ["Ga", 0.5364, 0.0334, 0.4029], ["Ga", 0.7345, 0.2411, 0.4072], ["Ga", 0.5527, 0.5216, 0.408], ["Ga", 0.7328, 0.7694, 0.4014], ["As", 0.1148, 0.3757, 0.3699], ["As", 0.3751, 0.1282, 0.3669], ["As", 0.1289, 0.8591, 0.3605], ["As", 0.3899, 0.6288, 0.3706], ["As", 0.6257, 0.3706, 0.3643], ["As", 0.8809, 0.1305, 0.367], ["As", 0.6217, 0.8906, 0.3593], ["As", 0.8549, 0.6278, 0.3636], ["Ga", 0.004, 0.252, 0.325], ["Ga", 0.2498, 0.9995, 0.3247], ["Ga", 0.9919, 0.7423, 0.3234], ["Ga", 0.2542, 0.5026, 0.329], ["Ga", 0.4971, 0.2496, 0.3241], ["Ga", 0.7577, 0.0086, 0.3234], ["Ga", 0.4986, 0.7492, 0.3244], ["Ga", 0.7462, 0.4956, 0.3231], ["As", 0.125, 0.125, 0.2837], ["As", 0.375, 0.375, 0.2837], ["As", 0.125, 0.625, 0.2837], ["As", 0.375, 0.875, 0.2837], ["As", 0.625, 0.125, 0.2837], ["As", 0.875, 0.375, 0.2837], ["As", 0.625, 0.625, 0.2837], ["As", 0.875, 0.875, 0.2837], ["Ga", 0.0, 0.0, 0.2432], ["Ga", 0.25, 0.25, 0.2432], ["Ga", 0.0, 0.5, 0.2432], ["Ga", 0.25, 0.75, 0.2432], ["Ga", 0.5, 0.0, 0.2432], ["Ga", 0.75, 0.25, 0.2432], ["Ga", 0.5, 0.5, 0.2432], ["Ga", 0.75, 0.75, 0.2432], ["As", 0.125, 0.375, 0.2026], ["As", 0.375, 0.125, 0.2026], ["As", 0.125, 0.875, 0.2026], ["As", 0.375, 0.625, 0.2026], ["As", 0.625, 0.375, 0.2026], ["As", 0.875, 0.125, 0.2026], ["As", 0.625, 0.875, 0.2026], ["As", 0.875, 0.625, 0.2026], ["Ga", 0.0, 0.25, 0.1621], ["Ga", 0.25, 0.0, 0.1621], ["Ga", 0.0, 0.75, 0.1621], ["Ga", 0.25, 0.5, 0.1621], ["Ga", 0.5, 0.25, 0.1621], ["Ga", 0.75, 0.0, 0.1621], ["Ga", 0.5, 0.75, 0.1621], ["Ga", 0.75, 0.5, 0.1621], ["As", 0.125, 0.125, 0.1216], ["As", 0.375, 0.375, 0.1216], ["As", 0.125, 0.625, 0.1216], ["As", 0.375, 0.875, 0.1216], ["As", 0.625, 0.125, 0.1216], ["As", 0.875, 0.375, 0.1216], ["As", 0.625, 0.625, 0.1216], ["As", 0.875, 0.875, 0.1216], ["Ga", 0.0033, 0.9977, 0.0807], ["Ga", 0.2491, 0.2487, 0.0787], ["Ga", 0.0067, 0.497, 0.0806], ["Ga", 0.2466, 0.7502, 0.0809], ["Ga", 0.5051, 1.0, 0.0794], ["Ga", 0.7422, 0.2536, 0.0815], ["Ga", 0.5065, 0.4924, 0.0821], ["Ga", 0.7539, 0.7475, 0.0816], ["As", 0.131, 0.3803, 0.036], ["As", 0.3737, 0.1186, 0.0371], ["As", 0.1292, 0.8767, 0.0356], ["As", 0.3763, 0.6153, 0.0452], ["As", 0.6229, 0.3741, 0.0368], ["As", 0.8792, 0.1355, 0.0452], ["As", 0.6471, 0.8812, 0.0385], ["As", 0.8713, 0.6139, 0.0417], ["Ga", 0.9777, 0.2718, 0.0007], ["Ga", 0.2851, 0.971, 0.9929], ["Ga", 0.9903, 0.7437, 0.0044], ["Ga", 0.2791, 0.4914, 0.9962], ["Ga", 0.4757, 0.2664, 0.9981], ["Ga", 0.7624, 0.0342, 0.9989], ["Ga", 0.5018, 0.7525, 0.0126], ["Ga", 0.7723, 0.4776, 0.9963], ["O", 0.5068, 0.5307, 0.7864], ["O", 0.648, 0.2671, 0.5162], ["B", 0.5887, 0.4919, 0.681], ["O", 0.3015, 0.0075, 0.4824], ["B", 0.9759, 0.4248, 0.7316], ["O", 0.7044, 0.5673, 0.9604], ["Ga", 0.0679, 0.0175, 0.8563], ["O", 0.5199, 0.6281, 0.6091], ["O", 0.2112, 0.0025, 0.8833], ["O", 0.4452, 0.382, 0.8833], ["O", 0.7874, 0.4573, 0.5095], ["O", 0.6421, 0.1274, 0.4263], ["O", 0.1572, 0.7577, 0.9008], ["B", 0.9054, 0.8971, 0.4513], ["O", 0.6639, 0.4575, 0.6497], ["Ga", 0.2911, 0.7009, 0.5038], ["O", 0.1201, 0.9656, 0.5562], ["O", 0.2355, 0.989, 0.6974], ["B", 0.7653, 0.5317, 0.6467], ["O", 0.0905, 0.9806, 0.6507], ["O", 0.6132, 0.9245, 0.7074], ["O", 0.8867, 0.8677, 0.6023], ["B", 0.8227, 0.708, 0.6828], ["O", 0.0956, 0.6159, 0.4208], ["B", 0.2891, 0.9984, 0.7325], ["O", 0.3401, 0.5689, 0.527], ["Ga", 0.8935, 0.6974, 0.8046], ["B", 0.8594, 0.5105, 0.7806], ["O", 0.7964, 0.2432, 0.6808], ["N", 0.6173, 0.7328, 0.4388], ["O", 0.7983, 0.0608, 0.5999], ["B", 0.2013, 0.8793, 0.547], ["O", 0.1152, 0.9788, 0.8069], ["B", 0.4382, 0.1411, 0.7087], ["O", 0.1496, 0.3957, 0.5032], ["B", 0.8191, 0.072, 0.7561], ["B", 0.3587, 0.5143, 0.56], ["O", 0.8308, 0.8712, 0.4815], ["B", 0.1756, 0.253, 0.607], ["O", 0.9683, 0.8866, 0.8718], ["B", 0.086, 0.0908, 0.6371], ["O", 0.7018, 0.0643, 0.7491], ["B", 0.2142, 0.3773, 0.4715], ["O", 0.2672, 0.4786, 0.8921], ["O", 0.631, 0.0994, 0.9782], ["O", 0.2242, 0.4674, 0.4454], ["B", 0.3539, 0.964, 0.4511], ["B", 0.6585, 0.8142, 0.7161], ["Ga", 0.0581, 0.6211, 0.6523], ["O", 0.0437, 0.1568, 0.9702], ["O", 0.518, 0.6647, 0.9654], ["Ga", 0.0215, 0.8302, 0.9203], ["O", 0.8752, 0.0006, 0.7809], ["O", 0.19, 0.2817, 0.6978], ["O", 0.6306, 0.4816, 0.7157], ["Ga", 0.5567, 0.8373, 0.4751], ["Ga", 0.1737, 0.5949, 0.9089], ["N", 0.0009, 0.3435, 0.8663], ["B", 0.1173, 0.9692, 0.6898], ["O", 0.1343, 0.3424, 0.5845], ["O", 0.7527, 0.647, 0.6571], ["B", 0.3719, 0.4705, 0.8718], ["O", 0.881, 0.4185, 0.7548], ["N", 0.1279, 0.134, 0.601], ["O", 0.0782, 0.5331, 0.5661], ["O", 0.3881, 0.2218, 0.6845], ["O", 0.8837, 0.51, 0.4511], ["O", 0.8112, 0.0734, 0.4928], ["O", 0.6762, 0.5305, 0.5726], ["O", 0.3646, 0.3704, 0.9723], ["N", 0.7309, 0.2673, 0.591], ["O", 0.3962, 0.5502, 0.8441], ["B", 0.7914, 0.4447, 0.4657], ["Ga", 0.8133, 0.2281, 0.4971], ["O", 0.2661, 0.1912, 0.9083], ["N", 0.1689, 0.6953, 0.6884], ["O", 0.8127, 0.7863, 0.8383], ["B", 0.5861, 0.1284, 0.9436], ["O", 0.3633, 0.6958, 0.6495], ["O", 0.1227, 0.4924, 0.6331], ["O", 0.2564, 0.9262, 0.7617], ["Ga", 0.782, 0.325, 0.6369], ["N", 0.6474, 0.515, 0.4508], ["O", 0.0249, 0.551, 0.8956], ["O", 0.8768, 0.3725, 0.979], ["B", 0.5582, 0.5443, 0.5827], ["O", 1.0, 0.9683, 0.4499], ["N", 0.2676, 0.6792, 0.453], ["O", 0.3766, 0.8327, 0.9866], ["B", 0.1922, 0.5849, 0.4418], ["O", 0.2826, 0.8552, 0.8249], ["B", 0.6424, 0.9754, 0.8869], ["O", 0.7896, 0.3182, 0.4539], ["O", 0.0613, 0.9661, 0.9452], ["Ga", 0.2726, 0.8475, 0.8761], ["B", 0.4847, 0.5882, 0.8195], ["O", 0.2817, 0.495, 0.5889], ["N", 0.0067, 0.7583, 0.7716], ["O", 0.67, 0.6747, 0.5012], ["O", 0.4817, 0.5416, 0.6712], ["O", 0.8673, 0.0428, 0.955], ["O", 0.1846, 0.1596, 0.5355], ["B", 0.9238, 0.7647, 0.5877], ["O", 0.3062, 0.0101, 0.9429], ["Ga", 0.3699, 0.7194, 0.9484], ["O", 0.052, 0.5098, 0.7249], ["O", 0.2594, 0.2709, 0.6342], ["N", 0.9067, 0.6809, 0.5567], ["Ga", 0.7054, 0.3803, 0.5516], ["B", 0.1467, 0.0799, 0.5642], ["O", 0.9823, 0.316, 0.7076], ["O", 0.4772, 0.4732, 0.5662], ["Ga", 0.3742, 0.3023, 0.9214], ["B", 0.6265, 0.9578, 0.5475], ["B", 0.011, 0.6244, 0.5723], ["Ga", 0.0547, 0.6748, 0.7298], ["B", 0.2604, 0.075, 0.9141], ["B", 0.1583, 0.477, 0.5946], ["O", 0.6344, 0.6781, 0.9083], ["O", 0.8851, 0.1599, 0.7379], ["N", 0.2701, 0.2668, 0.4604], ["B", 0.8738, 0.2342, 0.7087], ["O", 0.5481, 0.9145, 0.8769], ["B", 0.6233, 0.6346, 0.9436], ["B", 0.4199, 0.8809, 0.5424], ["Ga", 0.0777, 0.2961, 0.5346], ["O", 0.4795, 0.9625, 0.4489], ["O", 0.7732, 0.5954, 0.7733], ["O", 0.8289, 0.2483, 0.8978], ["N", 0.7655, 0.957, 0.8797], ["O", 0.4597, 0.1663, 0.5237], ["B", 0.2808, 0.2567, 0.6723], ["O", 0.9406, 0.6797, 0.6854], ["O", 0.7176, 0.8973, 0.5666], ["B", 0.4577, 0.6168, 0.642], ["B", 0.9355, 0.2497, 0.8793], ["O", 0.0238, 0.7052, 0.6054], ["B", 0.9942, 0.0569, 0.9576], ["O", 0.9323, 0.5386, 0.8094], ["O", 0.1736, 0.7776, 0.5301], ["Ga", 0.3133, 0.1578, 0.4984], ["O", 0.9734, 0.1275, 0.8755], ["O", 0.9246, 0.2635, 0.5317], ["O", 0.544, 0.6896, 0.8279], ["B", 0.8426, 0.8748, 0.8616], ["Ga", 0.819, 0.0915, 0.9042], ["O", 0.8703, 0.8553, 0.4154], ["B", 0.7677, 0.9663, 0.4938], ["O", 0.7757, 0.7934, 0.7047], ["Ga", 0.6169, 0.5898, 0.7549], ["Ga", 0.0042, 0.9196, 0.7655], ["Ga", 0.5433, 0.7541, 0.8742], ["O", 0.5913, 0.7338, 0.7331], ["B", 0.0077, 0.4488, 0.8801], ["B", 0.5725, 0.1801, 0.5301], ["O", 0.0418, 0.1813, 0.6616], ["B", 0.272, 0.694, 0.6718], ["O", 0.3152, 0.9048, 0.5592], ["O", 0.5146, 0.9297, 0.559], ["O", 0.649, 0.9449, 0.5057], ["O", 0.2972, 0.9245, 0.42], ["Ga", 0.7929, 0.616, 0.5261], ["B", 0.7263, 0.1447, 0.5831], ["B", 0.6476, 0.6337, 0.4638], ["O", 0.9569, 0.7348, 0.9551], ["O", 0.8624, 0.4719, 0.6364], ["O", 0.0334, 0.9534, 0.7156], ["O", 0.3881, 0.758, 0.8982], ["O", 0.5555, 0.1241, 0.7055], ["B", 0.6244, 0.0359, 0.7209], ["O", 0.628, 0.0825, 0.9097], ["O", 0.641, 0.0991, 0.5557], ["B", 0.0778, 0.2608, 0.6878], ["O", 0.378, 0.0774, 0.7363], ["B", 0.224, 0.9199, 0.7994], ["B", 0.7994, 0.9431, 0.5897], ["O", 0.2478, 0.6101, 0.9581], ["O", 0.5009, 0.2151, 0.946], ["O", 0.4306, 0.8076, 0.5103]]}, "definitions": "The barrier for holes is the channel's valence edge less the insulator's, and that for electrons is the insulator's conduction edge less the channel's. By our own rule, the glass's valence edge passes over one filled level for every 20 anions, which in oxides usually puts it 0.2 to 0.7 eV under the highest, and with nitrogen can put it further. Its conduction edge passes over up to as many empty levels that are spread over fewer than ten atoms.", "run_times": ["r²SCAN and HSE06 on the channel's crystal in our DFT code (8 atoms): 46 s on 16 vCPUs (Intel Xeon).", "melt, quench and vibrations of the glass with PET-MAD, 6 runs (131 atoms): 2,959 to 3,102 s each on 4 vCPUs (AMD EPYC).", "r²SCAN relaxation of the glass in our DFT code, 6 runs (131 atoms): 230 to 887 s each on 16 vCPUs (AMD EPYC, Intel Xeon).", "levels of the glass in our DFT code, once with HSE06 and twice with dielectric-dependent PBE0, 6 runs (131 atoms): 366 to 806 s each on 16 vCPUs (AMD EPYC, Intel Xeon).", "melt and quench of the insulator on the channel with PET-MAD, 10 runs (267 atoms): 1,077 to 2,590 s each on 16 vCPUs (AMD EPYC).", "r²SCAN relaxation of the stack in our DFT code, 10 runs (267 atoms): 258 to 478 s each on 16 vCPUs (AMD EPYC, Intel Xeon)."]}